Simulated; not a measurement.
{"formula": "MnAg3Zn12", "space_group": "P4/mmm", "property": "Bader charges", "method": {"name": "r²SCAN, with Bader's analysis of the density", "program": "our DFT code", "known_error": "In our tests on over 100 crystals, our DFT code's and VASP's mean charges of an element differed by 0.01 e in the median, and by about 0.3 e at most, in perchlorates, where our DFT code's match a calculation with all the electrons."}, "notes": ["Sites are numbered by element in the order of the structure's list, and are given only where an element's atoms differ by 0.05 e or more.", "A Bader charge is not an oxidation state: in a salt it's usually smaller, and in an alloy it also counts how the atoms share the space.", "Our own script averages the atoms' charges, and gives any maximum of the density on a bond between two like atoms of a non-metal or metalloid to those atoms.", "Electrons between the atoms, as in an electride, count as an atom's unless the density has a maximum there.", "The remaining notes are on the crystal's structure and ground state.", "r²SCAN can give a metal moments that are too large, or that the real one lacks, and can choose the wrong order."], "values": {"mean_charges_e": {"Mn": 0.43, "Ag": -0.37, "Zn": 0.06}, "charges_of_unlike_sites_e": {"Zn1": -0.09, "Zn2": 0.13, "Zn3": 0.11, "Zn4": -0.01, "Zn5": 0.12}, "mean_basin_volumes_Å3": {"Mn": 12.9, "Ag": 17.7, "Zn": 13.9}}, "structure": {"cell": {"a": 3.892, "c": 15.38}, "sites": [["Mn", "1a", 0, 0, 0], ["Ag", "1b", 0, 0, 0.5], ["Ag", "2g", 0, 0, 0.2456], ["Zn", "1c", 0.5, 0.5, 0], ["Zn", "1d", 0.5, 0.5, 0.5], ["Zn", "2h", 0.5, 0.5, 0.2488], ["Zn", "4i", 0, 0.5, 0.1198], ["Zn", "4i", 0, 0.5, 0.3732]], "relaxed_in": "r²SCAN", "starting_structure": "a calculated one from the Alexandria database"}, "ground_state": {"method": "r²SCAN", "program": "our DFT code", "energy_above_hull_meV_per_atom": 33, "magnetic_order": "antiferromagnetic"}, "run_times": {"this_property": ["Our DFT code, r²SCAN single point with Bader charges (32 atoms, 576 k-points, spin-polarised): 4.1 min on 16 vCPUs (AMD EPYC)."]}}